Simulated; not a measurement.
{"formula": "Y2TeSe2", "space_group": "Immm", "property": "point defect", "of": {"defect": "F on Se's site"}, "method": {"name": "r²SCAN+rVV10 supercell at one k-point, searched from several starting structures in PBEsol, corrected for its size, and set against HSE06's band edges", "program": "VASP 6.6.1, with our DFT code for the band edges and the permittivity, and pydefect 0.10.1 for the correction"}, "notes": ["Charges from +1 to −1 were calculated, in a supercell of 50 atoms whose images lie 12.0 Å apart. There, at one mean-value k-point, away from Γ, VASP relaxed eleven defect structures with PBEsol, and then, with r²SCAN+rVV10, the best at each charge that the defect held. A relaxation stops, often at its first step in the second functional, once it is predicted to gain under 4 meV more in the first or 8 meV in the second, and that gain is counted. One that runs out of steps may have up to 50 meV left. The size correction (after Kumagai and Oba) uses a static permittivity of 11.9 to 16.4 by axis.", "Only the nearest neighbours are listed, so longer bonds may be left out.", "The remaining notes are on the crystal's structure and ground state.", "The gap in r²SCAN+rVV10 is typically 20 to 30% too narrow, by our tests.", "With spin–orbit coupling a gap in r²SCAN+rVV10 is usually too narrow, so it needn't be nearer the real one than the gap without."], "caution": "Some of these results are doubtful; see the notes after them.", "values": {"host_band_gap_eV": 2.14, "stable_charges": [1, 0], "transition_levels": [{"charges": "+1/0", "above_valence_band_eV": 2.11, "below_conduction_band_eV": 0.03, "kind": "shallow donor"}], "formation_energy_with_fermi_level_at_valence_band_top_eV": {"+1": -0.29, "0": 1.82}, "formation_energy_with_fermi_level_in_mid_gap_eV": 0.78, "growth_for_these_energies": {"favours_the_defect": "most", "chemical_potentials_from_elements_at_0_K_eV": {"F": -5.39, "Se": -2.32}, "in_equilibrium_with": ["the phases into which the crystal would decompose, in its place", "solid Y₂Se₃ from the Materials Project", "solid Y₃Se₄ (structure by analogy)", "solid YSeF (structure by analogy)"]}}, "structure": {"cell": {"a": 4.225, "b": 5.631, "c": 13.301}, "sites": [["Y", "4i", 0, 0, 0.1658], ["Te", "2b", 0, 0.5, 0.5], ["Se", "4j", 0.5, 0, 0.3096]], "relaxed_in": "r²SCAN+rVV10", "starting_structure": "a calculated one, made by putting other elements into a structure from the Materials Project or the Crystallography Open Database and relaxing it with the learned potential PET-OMat"}, "ground_state": {"method": "r²SCAN+rVV10", "program": "our DFT code", "energy_above_hull_meV_per_atom": 14, "magnetic_order": "none"}, "notes_on_the_results": {"notes": ["Aligned by the mean electrostatic potential, HSE06's valence-band top lies 0.25 eV below r²SCAN+rVV10's, and its conduction-band bottom 0.15 eV above r²SCAN+rVV10's, whose gap is 1.74 eV with the supercell's settings. These values leave out spin–orbit coupling, which narrows the ground state's gap by 0.15 eV. Unless it is said below, a deep level stays put while those edges move, so its depth changes by that edge's shift.", "The level (+1/0) is shallow: no deeper state of its electron was found by a search that began in PBEsol, and a hydrogen-like model with a calculated band mass of 0.4 free-electron masses binds it by roughly 0.027 eV.", "At a charge of +1, it has 3 Y at 2.41 to 2.46 Å, where Se had 4 Y at 2.84 Å (of which 1 Y is now 3.77 Å away), and lies 0.9 Å off the site.", "These energies put the crystal 14 meV per atom above its competing phases of other formulas, which is within the functional's error, so it is taken as level with them, which narrows the chemical potentials' range or fixes them.", "At a charge of −1 the extra electrons spread widely from each of the search's usual starting structures that settled in PBEsol, whose conduction band lies too low. So four distorted starting structures were relaxed again at a k-point where that band lies 0.27 eV higher. None gave a settled structure with those electrons localised in the gap. A DX centre isn't ruled out.", "F₂ is taken as no richer than at 1000 K and 1 bar, and all else is at 0 K. With the Fermi level less than 0.29 eV above the valence-band top its energy is below zero, so it would form until it had pushed the Fermi level back."], "on_the_method": {"known_error": "Twenty donors' levels were 0.15 eV from measured ones on average, but the seven deeper than 0.1 eV were 0.4 off and the worst 1.4; formation energies were 0.5 eV off for Schottky and Frenkel pairs, nearly all in halides, and a like calculation of neutral oxygen vacancies was 0.8 eV off."}}, "run_times": {"this_property": ["Our DFT code, r²SCAN single point, 2 runs (5 atoms): 6 s (64 k-points) and 6 s (240 k-points) on 4 vCPUs.", "Our DFT code, r²SCAN single point with band energies, 2 runs (5 atoms, 64 k-points): 5 s (bands at 9 k-points) and 10 s (bands at 78 k-points) on 4 vCPUs.", "Our DFT code, HSE06 single point with band energies (5 atoms, 72 k-points, bands at 5 k-points): 83 s on 16 vCPUs (Intel Xeon).", "Our DFT code, r²SCAN single point with band energies (5 atoms, 135 k-points, bands at 4 k-points): 10 s on 4 vCPUs (Intel Xeon).", "Our DFT code, r²SCAN DFPT Γ-point phonons, permittivity and Born charges with their ground state (5 atoms, 96 k-points, further k-points of its own for the field's response): 27 s on 16 vCPUs (Intel Xeon).", "pydefect, finite-size charge corrections, 9 runs: 2 s each on 4 vCPUs (AMD EPYC), summing to 18 s.", "Its runs, timed or not, include those on the perfect crystal, and any on an element, but not those behind its hull of competing phases."]}}